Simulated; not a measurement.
{"series": "Co(tmeda)* → Co* + tmeda* (tmeda is tetramethylethylenediamine, C6H16N2) on CoSi₂(111)", "what_changes": "the layer that covers the face", "about": "These values are gathered from the members' own records, and the series may have further members that aren't given here. A pair of members is compared in the methods that have both. The methods disagree on it if two put it in opposite orders, each by more than any stated margin, and it's otherwise too close to tell if one is within that margin. Signs are counted likewise. A percentage is null where the mean size is within the margin. Agreement between methods doesn't show that they're right.", "quantities": [{"quantity": "the top above the reactants, in eV", "methods_and_checks": ["Plane-wave PAW DFT. rev-vdW-DF2 made the structures and vibrations, from starts that learned potentials proposed, and r²SCAN+rVV10, optB88-vdW and RPBE are single points on those structures. optB88-vdW is close kin to rev-vdW-DF2, so their agreement shows little. RPBE has no dispersion, so it binds large fragments too weakly, to the slab and to each other. A star marks what is adsorbed. Energies are electronic, with no zero-point energy unless they say so. PET-MAD ran with D3 dispersion. A covered cell keeps its whole layer, and no barrier to getting through that is counted. Against 15 barriers of small molecules on Ru, Rh, Ir and NiAl, derived from measurements (three are those of functionals that match molecular beams, one of them RPBE), the mean absolute error was 0.41 eV (46% of the mean size) in rev-vdW-DF2, 0.50 (55%) in r²SCAN+rVV10, 0.35 (39%) in optB88-vdW and 0.16 (18%) in RPBE. On average rev-vdW-DF2 put the 7 from the gas 0.56 eV (77%) too low, the 5 splittings on the surface 0.29 eV (31%) too low and the 3 recombinations 0.28 eV (22%) too high. In rev-vdW-DF2, 29 differences between them of over 0.2 eV (0.87 on average) were 58% off, and 86% had the right sign. So rev-vdW-DF2 missed our pass mark (0.2 eV and 25%, with differences under 50% off and 85% right in sign). RPBE met it. Trends between faces are barely tested. No measured case had a halogen, a precursor or a large ligand, or was on Mo or a silicide. That check is of clean faces. Among spectators only two values were checked, water's binding among O on Ru and CO's barrier to burning among O on Rh (with 0.44 of a layer, against the measured 0.5), and the mean absolute error was 0.18 eV (20% of the mean size) in rev-vdW-DF2, 0.33 (37%) in r²SCAN+rVV10, 0.18 (21%) in optB88-vdW and 0.27 (30%) in RPBE. These are too few for a pass."], "members": [{"member": "none", "rev-vdW-DF2": 0.61, "r²SCAN+rVV10": 0.47, "optB88-vdW": 0.6, "RPBE": 0.51}, {"member": "Co*, 3 in the cell, or 2.7 a nm²", "note": "On the lowest proposed path DFT found no saddle, and its start relaxed straight to the products. Its own record lists doubts.", "rev-vdW-DF2": 0.96, "r²SCAN+rVV10": 1.1, "optB88-vdW": 0.97, "RPBE": 0.87}, {"member": "Si*, 18 in the cell, or 16.1 a nm²", "rev-vdW-DF2": 1.13, "r²SCAN+rVV10": 1.4, "optB88-vdW": 1.06, "RPBE": 0.47}], "agreement": {"margin": 0.05, "all methods but RPBE": {"on_each_member's_sign": {"agree": 3, "disagree": 0}, "on_each_pair's_order": {"agree": 3, "disagree": 0}}, "all methods": {"on_each_member's_sign": {"agree": 3, "disagree": 0}, "on_each_pair's_order": {"agree": 1, "disagree": 1, "too_close_to_tell": 1}}, "r²SCAN+rVV10 against rev-vdW-DF2": {"on_each_member's_sign": {"agree": 3, "disagree": 0}, "on_each_pair's_order": {"agree": 3, "disagree": 0}, "mean_difference": 0.09, "mean_absolute_difference_as_percent_of_the_mean_size": 20.4, "mean_absolute_difference_in_changes_between_members_as_percent_of_their_mean_size": 78.8}, "optB88-vdW against rev-vdW-DF2": {"on_each_member's_sign": {"agree": 3, "disagree": 0}, "on_each_pair's_order": {"agree": 3, "disagree": 0}, "mean_difference": -0.0233, "mean_absolute_difference_as_percent_of_the_mean_size": 3.3, "mean_absolute_difference_in_changes_between_members_as_percent_of_their_mean_size": 15.4}, "RPBE against rev-vdW-DF2": {"on_each_member's_sign": {"agree": 3, "disagree": 0}, "on_each_pair's_order": {"agree": 1, "disagree": 1, "too_close_to_tell": 1}, "mean_difference": -0.283, "mean_absolute_difference_as_percent_of_the_mean_size": 31.5, "mean_absolute_difference_in_changes_between_members_as_percent_of_their_mean_size": 109.6}}}]}